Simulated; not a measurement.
{"formula": "CaFeO3", "space_group": "P-1", "property": "relaxed structure and formation energy", "method": {"name": "r²SCAN+U (U = 2.5 eV on Fe)", "program": "dft", "known_error": "On oxides and halides with a U in our tests, it missed measured formation enthalpies by 0.03 eV per atom and volumes by 1% on average. Its competing phases and elements may have used any of our builds. Put on one zero, their energies agreed within 0.13 meV per atom in nine of ten, but about one magnetic run in fifty ended in another state."}, "notes": ["A learned potential took the relaxation's first steps, and DFT finished it. No distortion of lower symmetry was looked for, except any that an order of spins or orbitals brings, so the crystal may be unstable against one.", "The hull is built from a list of measured and predicted phases of these elements, in the same method. Most of those were relaxed by a learned potential and then loosely by DFT, which in a few left the potential's cell as it was.", "The energies of the metals with a U, and of O₂, F₂ and Cl₂, each have a shift that is fitted to measured formation enthalpies.", "A label such as Fe1 counts that element's sites, in the structure's order.", "The formation energy is relative to fcc Ca, Fe's fitted energy and O₂'s fitted energy.", "Its gap is called direct or indirect in the zone of the magnetic cell, which is twice as large as the crystal's primitive cell and folds its bands.", "In our tests on oxides, the gap in r²SCAN with a U missed measured ones by 0.5 eV on average, and was about as often too wide as too narrow.", "r²SCAN+U can choose the wrong magnetic order, or give one to a crystal that really has none."], "caution": "Some of these results are doubtful; see the notes after them.", "values": {"formation_energy_eV_per_atom": -2.093, "energy_above_hull_meV_per_atom": 137, "band_gap_eV": 1.3, "gap_is_direct": false, "least_direct_gap_eV": 1.38, "density_g_per_cm3": 3.73, "volume_Å3_per_atom": 12.8, "magnetic_order": "antiferromagnetic", "kind_of_order_is_decided_in_this_method": true, "net_moment_μB_per_formula_unit": 0.0, "dimensions_of_bonding": 3, "is_polar": false, "nearest_neighbours_Å": {"Fe–O": 1.82, "Ca–O": 2.36}, "neighbours": {"Ca": "6 O at 2.36 to 2.46 Å [3 more O at 3.22 to 3.29 Å]", "Fe1": "6 O (2 at 1.82, 2 at 1.91 and 2 at 2.09 Å) [FeO₆ octahedron, uneven bonds, angles 79 to 101°]", "Fe2": "6 O (2 at 1.83, 2 at 1.88 and 2 at 2.23 Å) [FeO₆ octahedron, uneven bonds, angles 76 to 104°]", "O1": "2 Fe at 1.88 and 1.91 Å (84° apart) and 2 Ca at 2.37 and 2.46 Å", "O2": "2 Fe at 1.82 and 2.23 Å and 2 Ca at 2.36 and 2.42 Å", "O3": "2 Fe at 1.83 and 2.09 Å (80° apart) and 2 Ca at 2.36 and 2.41 Å"}, "shortest_distances_of_other_pairs_Å": {"Fe–Fe": 2.54, "Ca–Fe": 3.14, "Ca–Ca": 3.44}, "lowest_mixture_of_other_formulas": [{"formula": "CaFe2O4", "space_group": "Pnma", "share_of_atoms": 0.7, "formation_energy_eV_per_atom": -2.192, "structure_is_from": "the Materials Project"}, {"formula": "CaO2", "space_group": "C2/c", "share_of_atoms": 0.3, "formation_energy_eV_per_atom": -2.259, "structure_is_from": "OQMD"}], "energy_above_that_mixture_meV_per_atom": 119}, "structure": {"cell": {"a": 5.072, "b": 5.363, "c": 5.576, "alpha": 62.11, "beta": 73.2, "gamma": 85.7}, "sites": [["Ca", "2i", 0.2016, 0.6639, 0.6535], ["Fe", "1a", 0, 0, 0], ["Fe", "1d", 0.5, 0, 0], ["O", "2i", 0.1772, 0.0626, 0.2274], ["O", "2i", 0.1881, 0.6829, 0.0714], ["O", "2i", 0.3692, 0.2166, 0.697]], "relaxed_in": "r²SCAN+U (U = 2.5 eV on Fe)", "before_relaxation": {"source": "a guess, made by putting other elements into a known structure and scaling its cell", "space_group": "P6_3/mmc", "cell": {"a": 5.291, "c": 4.711}, "sites": [["Ca", "2c", "1/3", "2/3", 0.25], ["Fe", "2a", 0, 0, 0], ["O", "6h", 0.8446, 0.6892, 0.25]]}}, "notes_on_the_results": {"notes": ["The crystal's relaxation began in space group P6_3/mmc with 10 atoms in the primitive cell, and didn't keep that symmetry.", "Through its 6 O, Ca shares edges with 3 Ca and 3 Fe, and corners with 6 Fe. Through its 6 O, Fe1 shares faces with 2 Fe, edges with 4 Ca, and corners with 4 Ca. Through its 6 O, Fe2 shares faces with 2 Fe, edges with 2 Ca, and corners with 8 Ca.", "The crystal lies 137 meV per atom above another structure of this formula, one from the Materials Project in space group Pnma. That structure has a formation energy of −2.231 eV per atom and 10.7 Å³ per atom, and is listed with 20 atoms in its primitive cell. On its own mesh of k-points, that structure's gap is zero in r²SCAN+U (a full calculation may find another magnetic order, and a gap that differs by about 1 eV).", "Occupations of the d shells' natural orbitals, out of 1 for each spin, with U = 2.5 eV on Fe: Fe1, majority 1.00, 0.99 × 2, 0.98, 0.70 and minority 0.41, 0.31, 0.19, 0.18, 0.13; Fe2, majority 0.99 × 4, 0.69 and minority 0.40, 0.29, 0.20, 0.18, 0.14.", "The electrons with a U may settle in several states, and this is the lowest that a search found in this cell."]}, "run_times": {"relaxation_and_ground_state": ["The learned potential PET-OMat, first guess at the structure, which DFT may not use (10 atoms): 9 s on 4 vCPUs (AMD EPYC).", "r²SCAN+U single point, 3 runs (10 atoms, 5×5×5 k-mesh, spin-polarised): 53 s to 1.7 min each on 4 vCPUs (Intel Xeon), summing to 3.6 min.", "r²SCAN+U search for the lowest filling of the orbitals, 5 runs (spin-polarised, light settings): from 18 s (20 atoms, 12 k-points) to 3.3 min (10 atoms, 3×3×3 k-mesh) on 4 vCPUs (Intel Xeon), summing to 7.8 min.", "r²SCAN+U single point, 52 runs: from 9 s (10 atoms, 60 k-points, light settings) to 87 s (10 atoms, 6×6×6 k-mesh, spin-polarised, light settings) on 4 vCPUs (Intel Xeon), summing to 25 min.", "r²SCAN+U single point, 34 runs (spin-polarised): from 7 s (10 atoms, 160 k-points, light settings) to 53 s (20 atoms, 192 k-points) on 16 vCPUs, summing to 12 min.", "r²SCAN+U relaxation (10 atoms, 5×5×5 k-mesh, spin-polarised, 16 steps): 1.9 min on 4 vCPUs (Intel Xeon).", "r²SCAN+U relaxation, 15 runs (spin-polarised): from 5 s (10 atoms, 84 k-points, 2 steps) to 2.4 min (10 atoms, 336 k-points, 8 steps) on 16 vCPUs, summing to 9.2 min.", "r²SCAN+U single point with band energies, 3 runs (20 atoms, 168 k-points, spin-polarised): from 27 s (bands at 30 k-points) to 55 s (bands at 146 k-points) on 16 vCPUs (Intel Xeon), summing to 2.0 min.", "Together these used 8.7 vCPU-hours."]}}